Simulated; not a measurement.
{"formula": "ScNiCuSi2", "space_group": "I-4m2", "property": "Bader charges", "method": {"name": "r²SCAN, with Bader's analysis of the density", "program": "our DFT code", "known_error": "In our tests on over 100 crystals, our DFT code's and VASP's mean charges of an element differed by 0.01 e in the median, and by about 0.3 e at most, in perchlorates, where our DFT code's match a calculation with all the electrons."}, "notes": ["A Bader charge is not an oxidation state: in a salt it's usually smaller, and in an alloy it also counts how the atoms share the space.", "Our own script averages the atoms' charges, and gives any maximum of the density on a bond between two like atoms of a non-metal or metalloid to those atoms.", "Electrons between the atoms, as in an electride, count as an atom's unless the density has a maximum there."], "values": {"mean_charges_e": {"Sc": 1.61, "Ni": -0.54, "Cu": -0.35, "Si": -0.36}, "mean_basin_volumes_Å3": {"Sc": 11.1, "Ni": 13.8, "Cu": 13.2, "Si": 16.1}}, "structure": {"cell": {"a": 3.789, "c": 9.799}, "sites": [["Sc", "2a", 0, 0, 0], ["Ni", "2c", 0, 0.5, 0.25], ["Cu", "2d", 0, 0.5, 0.75], ["Si", "4e", 0, 0, 0.3829]], "relaxed_in": "r²SCAN", "starting_structure": "a calculated one from the Alexandria database"}, "ground_state": {"method": "r²SCAN", "program": "our DFT code", "energy_above_hull_meV_per_atom": 3, "magnetic_order": "none"}, "run_times": {"this_property": ["Our DFT code, r²SCAN single point with Bader charges (5 atoms, 1,600 k-points): 27 s on 4 vCPUs (AMD EPYC)."]}}